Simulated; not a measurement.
{"series": "Displacing an atom X, bonded to 3 A, in crystals AX2 of the 2H structure, with the kick's direction fixed (about 3° off [1 0 −1 0], 65° from pointing at a bonded neighbour)", "what_changes": "the crystal", "about": "These values are gathered from the members' own records, and the series may have further members that aren't given here. A pair of members is compared in the methods that have both. The methods disagree on it if two put it in opposite orders, each by more than any stated margin, and it's otherwise too close to tell if one is within that margin. Signs are counted likewise. A percentage is null where the mean size is within the margin. Agreement between methods doesn't show that they're right.", "quantities": [{"quantity": "the threshold displacement energy for any lasting damage, in eV", "methods_and_checks": ["Molecular dynamics in r²SCAN, in VASP, from rest, in cells of about 140 to 200 atoms. The damage may be among any of the crystal's elements, and not only the struck one. In crystals of this sort these thresholds haven't been checked against measurements. In oxides, the same method's least thresholds for O came out 60% and 72% under two measured ones."], "members": [{"member": "S in MoS2", "note": "This is the bulk crystal, in which the next layer stops an atom that would leave a monolayer.", "r²SCAN": 15.0}, {"member": "S in WS2", "note": "This is the bulk crystal, in which the next layer stops an atom that would leave a monolayer. At 24.8 eV the total energy drifted by -0.9 eV, or 4% of the kick.", "r²SCAN": 23.7}, {"member": "Se in WSe2", "note": "This is the bulk crystal, in which the next layer stops an atom that would leave a monolayer.", "r²SCAN": 49.1}]}, {"quantity": "the threshold displacement energy for a vacancy and an interstitial, in eV", "methods_and_checks": ["Molecular dynamics in r²SCAN, in VASP, from rest, in cells of about 140 to 200 atoms. The damage may be among any of the crystal's elements, and not only the struck one. In crystals of this sort these thresholds haven't been checked against measurements. In oxides, the same method's least thresholds for O came out 60% and 72% under two measured ones."], "members": [{"member": "S in MoS2", "note": "This is the bulk crystal, in which the next layer stops an atom that would leave a monolayer.", "r²SCAN": 15.0}, {"member": "S in WS2", "note": "This is the bulk crystal, in which the next layer stops an atom that would leave a monolayer. At 24.8 eV the total energy drifted by -0.9 eV, or 4% of the kick.", "r²SCAN": 23.7}, {"member": "Se in WSe2", "note": "This is the bulk crystal, in which the next layer stops an atom that would leave a monolayer.", "r²SCAN": 49.1}]}, {"quantity": "the energy stored in the relaxed damage that the weakest damaging kick leaves, in eV", "methods_and_checks": ["Single points in VASP, without spin, on the damage that r²SCAN's molecular dynamics left, relaxed in r²SCAN. The members' damage may be of different kinds. These energies haven't been checked against measurements."], "members": [{"member": "S in MoS2", "note": "This is the bulk crystal, in which the next layer stops an atom that would leave a monolayer.", "r²SCAN": 6.01, "PBEsol": 5.55, "RPBE": 5.85, "HSE06": 6.06}, {"member": "S in WS2", "note": "This is the bulk crystal, in which the next layer stops an atom that would leave a monolayer. At 24.8 eV the total energy drifted by -0.9 eV, or 4% of the kick.", "r²SCAN": 6.57, "PBEsol": 6.12, "RPBE": 6.44, "HSE06": 6.62}, {"member": "Se in WSe2", "note": "This is the bulk crystal, in which the next layer stops an atom that would leave a monolayer.", "r²SCAN": 7.64, "PBEsol": 7.03, "RPBE": 7.36, "HSE06": 7.64}], "agreement": {"margin": 0.2, "all methods": {"on_each_member's_sign": {"agree": 3, "disagree": 0}, "on_each_pair's_order": {"agree": 3, "disagree": 0}}, "PBEsol against r²SCAN": {"on_each_member's_sign": {"agree": 3, "disagree": 0}, "on_each_pair's_order": {"agree": 3, "disagree": 0}, "mean_difference": -0.507, "mean_absolute_difference_as_percent_of_the_mean_size": 7.5, "mean_absolute_difference_in_changes_between_members_as_percent_of_their_mean_size": 9.8}, "RPBE against r²SCAN": {"on_each_member's_sign": {"agree": 3, "disagree": 0}, "on_each_pair's_order": {"agree": 3, "disagree": 0}, "mean_difference": -0.19, "mean_absolute_difference_as_percent_of_the_mean_size": 2.8, "mean_absolute_difference_in_changes_between_members_as_percent_of_their_mean_size": 9.2}, "HSE06 against r²SCAN": {"on_each_member's_sign": {"agree": 3, "disagree": 0}, "on_each_pair's_order": {"agree": 3, "disagree": 0}, "mean_difference": 0.0333, "mean_absolute_difference_as_percent_of_the_mean_size": 0.5, "mean_absolute_difference_in_changes_between_members_as_percent_of_their_mean_size": 3.1}}}]}